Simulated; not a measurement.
{"formula": "SrHBr", "space_group": "P4/nmm", "property": "Seebeck coefficient against doping and temperature", "of": {"carriers": "electrons"}, "method": {"name": "Boltzmann equation at a constant relaxation time, on HSE06's bands with spin–orbit coupling, as our own script fitted them to its levels and r²SCAN's", "program": "The DFT code and BoltzTraP2 26.3.1", "known_error": "In our only tests with gaps over 1 eV in r²SCAN, on three oxides and TiCoSb, whose gaps reach 2.2 eV, it fell short of all 14 measured coefficients, typically by a third."}, "notes": ["BoltzTraP2 interpolated the bands from 126 k-points that symmetry leaves distinct, and misses further points near the edges by about 1 meV.", "Each mass is that of one parabolic band with as many electrons and the same conductivity or Seebeck coefficient.", "The values without an axis are for grains of all orientations side by side.", "While one sign of carrier conducts, the coefficient depends on how the relaxation time changes with energy, and not on its length. The second set of values has scattering in proportion to the density of states, which in doped crystals missed measurements by more, nearly always falling short, and sometimes had the wrong sign.", "Doping only moves the Fermi level in the static crystal's bands, which is crude at 10²¹ per cm³. Phonon drag and polarons are left out, and whether the crystal can be so doped or so heated isn't calculated.", "The remaining notes are on the crystal's structure and ground state.", "The gap in r²SCAN is typically 20 to 30% too narrow, by our tests."], "caution": "Some of these results are doubtful; see the notes after them.", "values": {"net_doping_per_cm3": [1e+18, 1e+19, 1e+20, 1e+21], "seebeck_coefficient_microvolt_per_K": {"300 K": [-412, -221, -73, -34], "600 K": [-505, -309, -136, -65], "900 K": [-570, -373, -194, -94]}, "seebeck_coefficient_with_scattering_by_density_of_states_microvolt_per_K": {"300 K": [-363, -177, -47, -8], "600 K": [-452, -258, -88, -11], "900 K": [-502, -306, -122, -15]}, "seebeck_coefficient_by_axis_microvolt_per_K": {"a": {"300 K": [-413, -221, -73, -32], "600 K": [-505, -310, -136, -60], "900 K": [-568, -372, -191, -85]}, "c": {"300 K": [-411, -219, -70, -41], "600 K": [-503, -307, -136, -81], "900 K": [-577, -381, -207, -121]}}, "conductivity_over_relaxation_time_1e18_per_ohm_m_s": {"300 K": [0.055, 0.54, 5.3, 46], "600 K": [0.053, 0.53, 5.2, 45], "900 K": [0.052, 0.51, 5.0, 43]}, "conductivity_over_relaxation_time_by_axis_1e18_per_ohm_m_s": {"a": {"300 K": [0.065, 0.65, 6.3, 52], "600 K": [0.064, 0.63, 6.2, 51], "900 K": [0.062, 0.61, 6.0, 48]}, "c": {"300 K": [0.034, 0.34, 3.2, 35], "600 K": [0.032, 0.32, 3.1, 34], "900 K": [0.032, 0.31, 3.1, 34]}}, "fermi_level_above_the_conduction_band_bottom_eV": {"300 K": [-0.06, 0.01, 0.14, 0.49], "600 K": [-0.17, -0.05, 0.12, 0.48], "900 K": [-0.31, -0.13, 0.09, 0.46]}, "conductivity_mass_in_electron_masses": {"300 K": [0.52, 0.52, 0.53, 0.61], "600 K": [0.53, 0.53, 0.55, 0.62], "900 K": [0.55, 0.55, 0.56, 0.65]}, "seebeck_mass_in_electron_masses": {"300 K": [0.53, 0.53, 0.54, 1.1], "600 K": [0.55, 0.55, 0.57, 1.1], "900 K": [0.6, 0.61, 0.65, 1.1]}, "highest_power_factor_over_relaxation_time_1e10_W_per_m_K2_s": {"300 K": 5.5, "600 K": 19, "900 K": 39}, "doping_at_that_power_factor_per_cm3": {"300 K": 1e+21, "600 K": 1e+21, "900 K": 1e+21}, "seebeck_coefficient_at_that_power_factor_microvolt_per_K": {"300 K": -34, "600 K": -65, "900 K": -94}, "with_a_coefficient_of_at_least_100_microvolt_per_K": {"highest_power_factor_over_relaxation_time_1e10_W_per_m_K2_s": {"300 K": 3.2, "600 K": 11, "900 K": 37}, "doping_at_that_power_factor_per_cm3": {"300 K": 4e+19, "600 K": 2e+20, "900 K": 8e+20}, "seebeck_coefficient_at_that_power_factor_microvolt_per_K": {"300 K": -129, "600 K": -101, "900 K": -101}}, "gap_of_these_bands_eV": 4.83}, "structure": {"origin_choice": 2, "cell": {"a": 4.225, "c": 7.329}, "sites": [["Sr", "2c", 0.25, 0.25, 0.1866], ["H", "2a", 0.75, 0.25, 0], ["Br", "2c", 0.25, 0.25, 0.6531]], "relaxed_in": "r²SCAN", "starting_structure": "a calculated one from the Materials Project"}, "ground_state": {"method": "r²SCAN", "program": "dft", "energy_above_hull_meV_per_atom": 0, "magnetic_order": "none"}, "notes_on_the_results": {"notes": ["The bands are r²SCAN's, corrected by a fit to HSE06's own levels at 60 k-points. Near the edges the fit misses a point that is left out of it by about 1 meV, on average.", "The bands have a gap of 4.83 eV, against a gap of 4.24 eV in r²SCAN with spin–orbit coupling.", "Within 0.3 eV of their bottom, the conduction bands have minima at Z (one valley). Valleys with a barrier of under 15 meV between them count as one.", "The highest power factor is sought among the dopings of 10¹⁷ to 10²¹ per cm³ that give the coefficient the carriers' own sign, and leave the Fermi level within 0.5 eV of the gap. At 300, 600 and 900 K it is still rising at one of those limits. At 300, 600 and 900 K its coefficient is under 100 μV/K in size, so the carriers' own conduction of heat would leave a poor thermoelectric."]}, "run_times": {"this_property": ["r²SCAN+SOC single point with band energies, 4 runs (6 atoms, 64 k-points): from 9 s (bands at 23 k-points) to 14 s (bands at 40 k-points) on 4 vCPUs, summing to 44 s.", "r²SCAN+SOC single point with band energies (6 atoms, 64 k-points, bands at 87 k-points): 11 s on 16 vCPUs (AMD EPYC).", "Gaussian-process model of a hybrid's correction to the bands, 3 runs: 1 to 2 s each on 4 vCPUs (AMD EPYC), summing to 5 s.", "HSE06+SOC single point with band energies, 2 runs (6 atoms, 75 k-points, light settings): 28 s (bands at 20 k-points) and 35 s (bands at 28 k-points) on 16 vCPUs (AMD EPYC).", "BoltzTraP2, band interpolation and Boltzmann transport (6 atoms, 6 bands, 126 irreducible k-points): 6 s on 4 vCPUs (AMD EPYC).", "BoltzTraP2, band interpolation and search for valleys (6 atoms, 6 bands, 126 irreducible k-points): 2 s on 4 vCPUs (AMD EPYC).", "Together these used 24 vCPU-minutes."]}}